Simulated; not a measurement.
{"formula": "TmN", "space_group": "Fm-3m", "property": "Bader charges", "method": {"name": "r²SCAN, with Bader's analysis of the density", "program": "our DFT code", "known_error": "In our tests on ten compounds of lanthanides with 4f in the core, our DFT code's charge on the lanthanide was 0.03 to 0.08 e higher than VASP's, and no other element's differed by more."}, "notes": ["A Bader charge is not an oxidation state: in a salt it's usually smaller, and in an alloy it also counts how the atoms share the space.", "Our own script averages the atoms' charges, and gives any maximum of the density on a bond between two like atoms of a non-metal or metalloid to those atoms.", "The remaining notes are on the crystal's structure and ground state.", "Tm is calculated as trivalent, with its 4f electrons held in the core, so their moment and levels are left out. Its PAW file is pslibrary's, regenerated with an added f projector that was set by agreement with VASP."], "values": {"mean_charges_e": {"Tm": 1.92, "N": -1.92}, "mean_basin_volumes_Å3": {"Tm": 12.6, "N": 14.7}}, "structure": {"cell": {"a": 4.783}, "sites": [["Tm", "4a", 0, 0, 0], ["N", "4b", 0.5, 0.5, 0.5]], "relaxed_in": "r²SCAN", "starting_structure": "a measured one from the Crystallography Open Database"}, "ground_state": {"method": "r²SCAN", "program": "our DFT code", "energy_above_hull_meV_per_atom": 0, "magnetic_order_without_4f_moments": "none"}, "notes_on_the_results": {"notes": ["The remaining notes are on the crystal's structure and ground state.", "At its size, the gap in r²SCAN is typically 20 to 40% too narrow, by our tests, and can be under half the real one."]}, "run_times": {"this_property": ["Our DFT code, r²SCAN single point with Bader charges (2 atoms, 11×11×11 k-mesh): 2 s on 4 vCPUs (AMD EPYC)."]}}